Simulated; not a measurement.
{"formula": "VNiPt2", "space_group": "Pmmn", "property": "electric field gradients and quadrupole couplings", "method": {"name": "r²SCAN", "program": "our DFT code", "known_error": "These runs use's own PAW data, which differ from the ground state's."}, "notes": ["The gradients are for atoms at rest. Vzz is the tensor's principal value of largest size. A coupling is the size of eQVzz/h, for the isotope's tabulated quadrupole moment Q (Stone, IAEA, INDC(NDS)-0833, 2021).", "Spin–orbit coupling is left out, which can move the gradients at and beside Pt. In our tests it moved some heavy elements' by next to nothing, and Bi's in Bi₂Se₃ by over half.", "We haven't compared a gradient at Pt with measurement, so the known error doesn't cover it."], "caution": "Some of these results are doubtful; see the notes after them.", "structure": {"origin_choice": 2, "cell": {"a": 4.306, "b": 5.371, "c": 4.632}, "sites": [["V", "2a", 0.25, 0.25, 0.1567], ["Ni", "2b", 0.25, 0.75, 0.1663], ["Pt", "4e", 0.25, 0.0008, 0.6818]], "relaxed_in": "r²SCAN", "starting_structure": "a calculated one from the Alexandria database"}, "values": {"sites": {"V": {"Vzz_1e21_V_per_m2": 1.87, "asymmetry": 0.04, "isotope": "51V", "quadrupole_coupling_size_MHz": 2.35, "highest_NQR_line_MHz": 0.503}, "Ni": {"Vzz_1e21_V_per_m2": 2.62, "asymmetry": 0.62, "isotope": "61Ni", "quadrupole_coupling_size_MHz": 10.3, "highest_NQR_line_MHz": 5.45}, "Pt": {"Vzz_1e21_V_per_m2": -5.55, "asymmetry": 0.48, "Vzz_axis": "at 80° to its shortest bond (to V)"}}}, "ground_state": {"method": "r²SCAN", "program": "our DFT code", "energy_above_hull_meV_per_atom": 0, "magnetic_order": "none"}, "notes_on_the_results": {"notes": ["By Löwdin's projections in our DFT code, Pt's d orbitals hold 8.92 electrons, and dxy + dx²−y² − (dxz + dyz)/2 − dz² is +0.01, with z along the axis of Vzz. These counts move charge from anions to cations, so they compare only between sites with like neighbours, and to about 0.03 electron. A positive imbalance makes Vzz more positive, but uneven p orbitals, which aren't counted, often outweigh it.", "The gradient at Pt is what is left of large parts that cancel.", "The gradient at Ni is less sure than the known error says. In our repeats of gradients over 0.3 × 10²¹ V/m² that passed our other checks, our DFT code's and VASP's sizes differed by over a quarter at 17 of 48 sites of Ni, against 4% of the sites of most other elements.", "At V and Ni, a coarser mesh of k-points may change the gradient by up to a quarter, or by 0.04 × 10²¹ V/m² where it is small."]}, "run_times": {"this_property": ["Our DFT code, r²SCAN single point with electric field gradients (8 atoms, 3,640 k-points): 2.4 min on 4 vCPUs (Intel Xeon).", "Our DFT code, r²SCAN single point with electric field gradients on a coarser k-mesh as a check (8 atoms, 1,760 k-points): 59 s on 4 vCPUs (Intel Xeon).", "Our DFT code, r²SCAN single point (8 atoms, 864 k-points): 40 s on 4 vCPUs (AMD EPYC).", "Together these used 16 vCPU-minutes."]}}